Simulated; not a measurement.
{"title": "Diffusion of Rh through Cu, by vacancies", "series": ["Guests in Cu, on the host's site", "Rh in elemental metals, on the host's site"], "method": "Plane-wave PAW DFT in our DFT code, in a neutral periodic cell of the ideal crystal, of fixed size, at 0 K, with no zero-point energy or spin–orbit coupling. The learned potential PET-MAD-S 1.6 proposed starting structures, and gives none of the values. r²SCAN relaxed them with quicker settings: a 2×2×2 k-mesh, a smearing of 0.2 eV, coarser grids, larger cores for a host's late metals, and plane waves that fade out around 390 eV. r²SCAN's energies are single points at those structures, on a 6×6×6 mesh (interpolated from a coarser one) with that cutoff at 450 eV and a search for lower electronic and magnetic states, and are extrapolated from a smearing of 0.1 eV to none. PBEsol, RPBE and optB86b-vdW gave single points on the coarse mesh, with spin only where r²SCAN has moments and with those structures stretched to each one's own lattice, and take r²SCAN's correction for the mesh.", "search": "The potential found 3 forms and tried 24 paths between them. r²SCAN then made 4 relaxations, screened the saddles that could matter by single points, and made 2 climbing-image elastic bands, from bent starts. No saddle's vibrations were calculated. The search allows one vacancy, within 4.6 Å of the guest, and at most one host atom on a wrong site, so it leaves out clusters of vacancies. This is diffusion through the perfect lattice, while in a real film grain boundaries are often much faster.", "definitions": "The migration barrier is the highest saddle of the lowest path found on which the guest can travel without end, over the defect's lowest form. The pair has to travel as a whole, so the vacancy must also get round the guest, or leave it and come back. A binding energy is positive where the two attract. The activation energies are the highest saddle over the lone guest on its site, with and without the cost of making the vacancy, and hold at low temperature while few guests are paired. But where a vacancy costs less than the binding energy, most guests on these sites are paired in equilibrium, so the one with equilibrium vacancies counts from the pair, and equals the migration barrier. Clusters aren't allowed for. A guest that prefers another sort of site has to pay that difference too. A removed host atom joins the host. A relaxation volume is by how much the defect would swell a free crystal, and directions are on the conventional cell's three axes.", "known_errors": "Against measurements, the main method's activation energies were 7% off on average (0.23 eV, and at worst 32% too low, for Pt in Pt) for self-diffusion in 9 metals, and 6% off on average (0.22 eV, and at worst 17% too high, for Al in Zr) for 14 solutes in Ni, W, Ti and Zr. Differences between guests in one host were off by 0.28 eV, which is 74% of their mean size, and 10 of the 11 over 0.3 eV had the right sign. That misses our mark for the differences. The barrier wasn't checked apart from the other terms. In tests, a final mesh 1.6 times as dense moved 9 barriers by 0.01 eV on average (0.4% of their size, and 0.03 eV at most), and 21 vacancies' formation energies by 0.03 eV on average (1.4% of their size, and 0.13 eV at most). Cells of twice the size moved 14 barriers by 0.09 eV on average (3.0% of their size, and 0.39 eV at most), and 12 vacancies' formation energies by 0.07 eV on average (2.3% of their size, and 0.29 eV at most). VASP in our DFT code's place moved 7 barriers by 0.01 eV on average (0.3% of their size, and 0.02 eV at most), and 4 vacancies' formation energies by 0.01 eV on average (0.3% of their size, and 0.02 eV at most). The search can miss a lower path or form. Of 53 routes that a test searched again, twice as hard and with other potentials, 4 ended with a saddle or a resting form over 0.1 eV lower, and 2 with one that much higher, by up to 23% of the barrier. Binding energies are less sure in proportion. The denser mesh moved 7 of them by 0.03 eV on average (9% of their size, and 0.06 eV at most), and the larger cells moved 10 by 0.04 eV (10%, and 0.14 eV at most).", "host": {"name": "Cu", "structure": "face-centred cubic", "space_group": "Fm-3m (225)", "r²SCAN lattice constants, Å": [3.576, 3.576, 3.576], "r²SCAN bulk modulus, GPa": 162, "supercell": "108 sites, at least 10.73 Å from their images"}, "values": {"migration barrier, eV": {"r²SCAN": 1.25, "PBEsol": 1.29, "RPBE": 1.13, "optB86b-vdW": 1.17}, "vacancy's formation energy, eV": {"r²SCAN": 1.16, "PBEsol": 1.25, "RPBE": 0.96, "optB86b-vdW": 1.14}, "activation energy with equilibrium vacancies, eV": {"r²SCAN": 2.41, "PBEsol": 2.55, "RPBE": 2.09, "optB86b-vdW": 2.32}, "binding energy of the lowest pair, eV": {"r²SCAN": 0.0, "PBEsol": -0.01, "RPBE": 0.0, "optB86b-vdW": -0.01}, "activation energy at a fixed concentration of vacancies, eV": {"r²SCAN": 1.25, "PBEsol": 1.3, "RPBE": 1.12, "optB86b-vdW": 1.18}, "r²SCAN binding energy of a pair 4.38 Å apart, partly with the quicker settings, eV": 0.0, "the path's highest hop that moves the guest": {"in which": "the guest moves 2.39 Å", "its top over the lowest pair, eV": {"r²SCAN": 1.25, "PBEsol": 1.29, "RPBE": 1.13, "optB86b-vdW": 1.17}}, "directions": "That barrier is for travel in all three dimensions.", "agreement": "r²SCAN, PBEsol, RPBE and optB86b-vdW put the migration barrier from 1.13 to 1.29 eV, a spread of 13% of r²SCAN's value."}, "rates": {"about": "Each is log₁₀ of a rate in s⁻¹, as ν exp(−E/kT) with that functional's energy. ν is 3 THz, the frequency in a sine-shaped well of the limiting hop's r²SCAN height, length and mass. That leaves out the entropy and the number of equivalent hops, which can add two or more decades, and an error of 0.1 eV is 0.75 decades at 400 °C.", "one pair's passages over the highest saddle": {"100 °C": {"r²SCAN": -4.4, "PBEsol": -4.9, "RPBE": -2.8, "optB86b-vdW": -3.3}, "400 °C": {"r²SCAN": 3.1, "PBEsol": 2.8, "RPBE": 4.0, "optB86b-vdW": 3.7}, "800 °C": {"r²SCAN": 6.6, "PBEsol": 6.4, "RPBE": 7.2, "optB86b-vdW": 7.0}}, "one guest atom's, with equilibrium vacancies": {"100 °C": {"r²SCAN": -20.0, "PBEsol": -22.0, "RPBE": -15.7, "optB86b-vdW": -18.8}, "400 °C": {"r²SCAN": -5.5, "PBEsol": -6.6, "RPBE": -3.2, "optB86b-vdW": -4.9}, "800 °C": {"r²SCAN": 1.2, "PBEsol": 0.5, "RPBE": 2.7, "optB86b-vdW": 1.6}}}, "the lowest form, in r²SCAN": {"form": "The guest is on a site of Cu, 0.01 Å from its centre. Empty site: Cu (3.6 Å from the guest).", "guest's nearest atoms' distances, Å": {"Cu": [2.55, 2.55, 2.55, 2.55, 2.56, 2.56, 2.56, 2.56, 2.56, 2.56, 2.56, 2.56]}, "guest's Bader charge, e": -0.42, "guest's Bader volume, Å³": 15.4, "guest's moment, μB": 0.0, "relaxation volume, Å³": -0.5, "atoms around the guest (x y z from it, Å)": "Cu 0.00 1.79 1.82; Cu -1.79 0.00 1.82; Cu 1.79 0.00 1.82; Cu 0.00 -1.79 1.82; Cu -1.81 1.81 0.00; Cu 1.81 1.81 0.00; Cu -1.81 -1.81 0.00; Cu 1.81 -1.81 0.00; Cu 0.00 1.81 -1.82; Cu -1.81 0.00 -1.82; Cu 1.81 0.00 -1.82; Cu 0.00 -1.81 -1.82"}, "the highest saddle, in r²SCAN": {"on a hop in which": "the guest moves 2.39 Å", "guest's nearest atoms' distances, Å": {"Cu": [2.41, 2.41, 2.41, 2.41, 2.74, 2.74, 2.74, 2.74]}, "guest's Bader charge, e": -0.27, "guest's Bader volume, Å³": 17.8, "guest's moment, μB": 0.0, "relaxation volume, Å³": 0.0, "atoms around the guest (x y z from it, Å)": "Cu -0.95 2.00 0.95; Cu 0.95 1.99 -0.95; Cu -0.95 -2.00 0.95; Cu 0.95 -2.00 -0.95; Cu -2.60 0.00 0.86; Cu -0.86 0.00 2.60; Cu 0.86 0.00 -2.60; Cu 2.60 0.00 -0.86; Cu 0.88 1.77 2.63; Cu -2.63 1.77 -0.88; Cu 2.63 1.77 0.87; Cu -0.87 1.77 -2.63; Cu -2.63 -1.78 -0.88; Cu 0.88 -1.78 2.63; Cu 2.63 -1.78 0.87; Cu -0.87 -1.78 -2.63"}, "path": {"about": "Energies here are r²SCAN's with the quicker settings, over form A, which is the lowest with the final ones. These hops can be repeated without end, and each round advances the guest by 1.26 Å along [1 1 0] on average.", "forms": {"A": {"energy, eV": 0.0, "form": "The guest is on a site of Cu, 0.01 Å from its centre. Empty site: Cu (3.6 Å from the guest)."}, "B": {"energy, eV": 0.06, "form": "The guest is on a site of Cu, 0.07 Å from its centre. Empty site: Cu (2.5 Å from the guest)."}}, "hops": [{"from": "A", "to": "B", "in which": "an atom of Cu moves 2.47 Å", "top, eV": 0.8}, {"from": "B", "to": "B", "in which": "the guest moves 2.39 Å", "top, eV": 1.15}, {"from": "B", "to": "A", "in which": "an atom of Cu moves 2.47 Å", "top, eV": 0.8}]}, "run_times": ["r²SCAN relaxation of the perfect supercell, in our DFT code (108 atoms): 44 s on 16 vCPUs (AMD EPYC).", "r²SCAN single points at the full cutoff, on the fine mesh with a search for lower electronic states, and on the coarse mesh, in our DFT code, 4 runs (107 to 108 atoms): 1,028 to 2,103 s each on 16 vCPUs (AMD EPYC, Intel Xeon).", "single points in PBEsol, RPBE, optB86b-vdW, in our DFT code, 4 runs (107 to 108 atoms): 155 to 2,361 s each on 8 vCPUs (AMD EPYC, Intel Xeon).", "relaxations of a reference crystal or molecule in each functional, in our DFT code, 4 runs (1 atoms): 6 to 12 s each on 8 vCPUs (AMD EPYC).", "a search for forms and paths with the learned potential PET-MAD-S 1.6, which only proposes structures (107 atoms): 386 s on 8 vCPUs (AMD EPYC).", "a stretch of the search for the lowest path, which is many r²SCAN relaxations and elastic bands, in our DFT code (107 atoms): 709 s on 16 vCPUs (Intel Xeon).", "r²SCAN single points at the full cutoff, on the fine mesh with a search for lower electronic states, and on the coarse mesh, in our DFT code, 2 runs (107 to 108 atoms): 814 to 2,136 s each on 32 vCPUs (AMD EPYC, Intel Xeon).", "a search for single sites' forms with the learned potential PET-MAD-S 1.6, which only proposes structures, 2 runs (107 to 108 atoms): 50 to 131 s each on 4 vCPUs (AMD EPYC, Intel Xeon).", "r²SCAN relaxations of one site, in our DFT code, 2 runs (107 to 108 atoms): 48 to 1,062 s each on 8 vCPUs (AMD EPYC, Intel Xeon)."]}